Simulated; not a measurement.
{"formula": "SmCr2Si2", "space_group": "I4/mmm", "property": "Bader charges", "method": {"name": "r²SCAN, with Bader's analysis of the density", "program": "our DFT code", "known_error": "In our tests on ten compounds of lanthanides with 4f in the core, our DFT code's charge on the lanthanide was 0.03 to 0.08 e higher than VASP's, and no other element's differed by more."}, "notes": ["A Bader charge is not an oxidation state: in a salt it's usually smaller, and in an alloy it also counts how the atoms share the space.", "Our own script averages the atoms' charges, and gives any maximum of the density on a bond between two like atoms of a non-metal or metalloid to those atoms.", "Electrons between the atoms, as in an electride, count as an atom's unless the density has a maximum there.", "The remaining notes are on the crystal's structure and ground state.", "Sm is calculated as trivalent, with its 4f electrons held in the core, so their moment and levels are left out. Its PAW file is pslibrary's, regenerated with an added f projector that was set by agreement with VASP.", "r²SCAN can give a metal moments that are too large, or that the real one lacks, and can choose the wrong order.", "r²SCAN's large moments on Cr made several metals' volumes over 5% too large in our tests."], "values": {"mean_charges_e": {"Sm": 1.5, "Cr": 0.45, "Si": -1.21}, "mean_basin_volumes_Å3": {"Sm": 18.2, "Cr": 13.7, "Si": 21.0}}, "structure": {"cell": {"a": 4.039, "c": 10.737}, "sites": [["Sm", "2a", 0, 0, 0], ["Cr", "4d", 0, 0.5, 0.25], ["Si", "4e", 0, 0, 0.3875]], "relaxed_in": "r²SCAN", "starting_structure": "a calculated one from the Materials Project"}, "ground_state": {"method": "r²SCAN", "program": "our DFT code", "energy_above_hull_meV_per_atom": 0, "magnetic_order_without_4f_moments": "antiferromagnetic"}, "run_times": {"this_property": ["Our DFT code, r²SCAN single point with Bader charges (5 atoms, 972 k-points, spin-polarised): 45 s on 4 vCPUs (AMD EPYC)."]}}